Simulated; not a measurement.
{"formula": "AgCrTiS4", "space_group": "P2/m", "property": "electric field gradients and quadrupole couplings", "method": {"name": "r²SCAN", "program": "dft", "known_error": "In our tests on 74 crystals, none a known magnet or with a U, 83 quadrupole couplings lay typically 10% from the measured ones, but small ones can be far off, and in four salts with nearly degenerate d orbitals Fe's Mössbauer splittings were mostly 1.6 to 3 times too large."}, "notes": ["The gradients are for atoms at rest. Vzz is the tensor's principal value of largest size. A coupling is the size of eQVzz/h, for the isotope's tabulated quadrupole moment Q (Stone, IAEA, INDC(NDS)-0833, 2021). A site's number counts its element's sites in the structure's order.", "The gradients are those of the magnetic state, whose order, uneven filling of the orbitals or slight distortion can give a site a gradient or an asymmetry that the structure's symmetry forbids. Where it makes a site's atoms differ, the largest is given. An NQR line leaves out the hyperfine field of that order, which would split it.", "The remaining notes are on the crystal's structure and ground state.", "r²SCAN can choose the wrong magnetic order, or give one to a crystal that really has none."], "caution": "Some of these results are doubtful; see the notes after them.", "values": {"sites": {"Ag": {"Vzz_1e21_V_per_m2": -3.29, "asymmetry": 0.49}, "Cr": {"Vzz_1e21_V_per_m2": 1.08, "asymmetry": 0.58, "isotope": "53Cr", "quadrupole_coupling_size_MHz": 3.92, "highest_NQR_line_MHz": 2.06}, "Ti": {"Vzz_1e21_V_per_m2": -0.94, "asymmetry": 0.25, "Vzz_axis": "at 73° to its shortest bond (to S)", "isotope": "49Ti", "quadrupole_coupling_size_MHz": 5.59, "highest_NQR_line_MHz": 1.19}, "S1": {"Vzz_1e21_V_per_m2": 2.67, "asymmetry": 0.64, "isotope": "33S", "quadrupole_coupling_size_MHz": 4.48, "highest_NQR_line_MHz": 2.39}, "S2": {"Vzz_1e21_V_per_m2": -2.3, "asymmetry": 0.96, "isotope": "33S", "quadrupole_coupling_size_MHz": 3.85, "highest_NQR_line_MHz": 2.2}}}, "structure": {"cell": {"a": 5.958, "b": 3.479, "c": 6.441, "beta": 91.89}, "sites": [["Ag", "1a", 0, 0, 0], ["Cr", "1c", 0, 0, 0.5], ["Ti", "1h", 0.5, 0.5, 0.5], ["S", "2m", 0.3272, 0, 0.2854], ["S", "2n", 0.172, 0.5, 0.713]], "relaxed_in": "r²SCAN", "starting_structure": "a calculated one from the Materials Project"}, "ground_state": {"method": "r²SCAN", "program": "dft", "energy_above_hull_meV_per_atom": 13, "magnetic_order": "antiferromagnetic"}, "notes_on_the_results": {"notes": ["Where the asymmetry is near 1, Vzz's sign and axis say little.", "The remaining notes are on the crystal's structure and ground state.", "Another structure of this formula, one from the Materials Project in space group I2_12_12_1, lies 9 meV per atom below the crystal.", "Calculated moments can open a gap as narrow as this crystal's in one that is really a metal, as r²SCAN's do in TaSe₂, though a real gap may also be wider."]}, "run_times": {"this_property": ["r²SCAN single point with electric field gradients (14 atoms, 160 k-points, spin-polarised): 15 s on 16 vCPUs (AMD EPYC)."]}}